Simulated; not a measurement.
{"formula": "LaYAu2Si2", "space_group": "P-3m1", "property": "optical response and colour of a metal", "method": {"name": "r²SCAN", "program": "dft", "known_error": "In our tests on 21 metals, its reflectance near 633 nm missed the measured one by 4 percentage points in the median, but by 19 to 28 in copper, TiN and AuAl₂, and in an earlier test by 38 in VN."}, "notes": ["The spectrum is that of independent particles, without local fields or spin–orbit coupling. The free electrons' damping isn't calculated, but taken as 0.1 eV. The transitions between bands are smeared by 0.1 eV, and their lifetimes, which would smooth peaks and dips, are left out.", "A reflectance is a flat surface's at normal incidence, and the colour is that of its mirror reflection in daylight. They and ε are means over polarisations. The film is free-standing and has that mean ε, and the sunlight is AM1.5G. The sphere is far smaller than the wavelength, and a value for a range is a mean over photon energy.", "r²SCAN puts the filled d bands of Au too high, so any transitions from them begin too low, in a true metal by some tenths of an eV. r²SCAN misplaces the f levels of La, so the transitions from or to them are unreliable.", "The lowest plasmon is taken as the first energy at which ε₁ rises through zero with an ε₂ under 2, or under 5 if that zero is sharp. The strongest peak of energy loss can lie far higher. Over 8 eV ε₁ often grazes zero, so the plasmon can be many eV wide, and another zero could have counted. Its energy hasn't been tested against measurement."], "structure": {"cell": {"a": 4.315, "c": 8.172}, "sites": [["La", "1a", 0, 0, 0], ["Y", "1b", 0, 0, 0.5], ["Au", "2d", "1/3", "2/3", 0.2715], ["Si", "2d", "1/3", "2/3", 0.7428]], "relaxed_in": "r²SCAN", "starting_structure": "a calculated one from the Open Quantum Materials Database"}, "values": {"unscreened_plasma_energy_of_free_electrons_eV": 2.88, "least_unscreened_plasma_energy_over_polarisations_eV": 1.75, "polarisation_of_plasmon_and_onset": "across c", "lowest_plasmon_eV": 13.73, "interband_onset_eV": null, "reflectance_percent": {"450 nm": 36, "550 nm": 41, "633 nm": 53, "650 nm": 54}, "permittivity_at_633_nm": {"ε1": -3.2, "ε2": 15}, "interband_ε2": {"0.5 eV": 37, "0.75 eV": 28, "1 eV": 26, "1.25 eV": 29, "1.5 eV": 24, "2 eV": 14, "3 eV": 10, "5 eV": 9.0}, "plasmonic_quality_−ε1/ε2_at_633_nm": 0.21, "colour_CIELAB": {"L*": 72, "a*": 7, "b*": 8, "C*": 11}, "sunlight_absorbed_by_an_opaque_piece_percent": 49, "daylight_through_a_10_nm_film_percent": 39, "width_of_hyperbolic_range_eV": 0.0, "absorption_of_a_small_sphere_in_water_um2_per_um3": {"400 to 700 nm": 19, "700 to 1350 nm": 5.5}, "mean_interband_ε2_from_800_to_2500_nm": 28}, "ground_state": {"method": "r²SCAN", "program": "dft", "energy_above_hull_meV_per_atom": 0, "magnetic_order": "none"}, "notes_on_the_results": {"notes": ["The free electrons' plasma energy is 2.88 eV (3.3 across c and 1.7 along c). The plasmon is given for light polarised across c, where the crystal conducts best. That polarisation's ε₁ first rises through zero at 0.69 eV, but with an ε₂ of 27 that is too damped to count as a plasmon. The lowest zero that is sharp, or has little loss, is the plasmon at 13.73 eV. By axis, the lowest plasmons are: none under 8 eV (a zero at 0.69 eV is too damped) across c and 7.33 eV (a zero at 0.17 eV is too damped) along c.", "Up to 8 eV, the mean ε₂ of the transitions between bands has a local peak of 37 at 0.5 eV. For light polarised across c, the ε₂ of the transitions between bands is already over 1 at 0.3 eV, the lowest energy that is looked at, so no onset is given. A clear window, in which it stays under 1 just above the plasmon, is looked for only where the plasmon lies under 5 eV.", "At 633 nm, depending on the polarisation, it reflects 56% across c and 48% along c, a contrast of 8 points.", "The absorption of a small sphere of it in water has no strong, clear peak between 0.5 and 5 eV, but rises to 48 μm² per μm³ by 5 eV. The sphere's plasmon needs ε₁ near −3.5 and a small ε₂.", "From 7.33 eV to 8 eV, the highest that is looked at, ε₁ is negative for one polarisation and positive for another, and that is the widest of several such stretches. But to count as hyperbolic it has to be larger in size than ε₂ in both, and no such range is 0.05 eV wide. Within that stretch it comes nearest at 7.60 eV, where ε is −1.7 + 4.1i across c and 0.98 + 3.7i along c.", "The remaining notes are on the crystal's structure and ground state.", "The crystal's relaxation began in space group P3m1 with 6 atoms in the primitive cell, and ended within 0.03 Å of the higher symmetry of space group P-3m1."]}, "run_times": {"this_property": ["r²SCAN single point with independent-particle optics (6 atoms, 576 k-points, 90 bands, k·p interpolation between the k-points): 68 s on 4 vCPUs (AMD EPYC)."]}}